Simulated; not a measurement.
{"material": "amorphous Zr₅₀N₃₁Al₁₉", "nominal_atomic_percent": {"Al": 19.0, "N": 31.0, "Zr": 50.0}, "how_its_cells_were_made": "The learned potential PET-MAD-S 1.6 cooled 6 melts of about 100 atoms (starting temperature 3400 to 3700 K) at 75 to 82 K/ps, with its pressure corrected to DFT's, to 45% of their starting temperature, and then to 300 K in a few ps. VASP, in r²SCAN at one k-point, without spin, then relaxed each glass's atoms and volume at 0 K. Springs keep nitrogen atoms from pairing while a cell is hot, so a real melt might lose that nitrogen as gas. So fast a quench leaves more disorder than a real glass has, and the composition may really crystallise or unmix.", "cell": "Number 4 of 6. One cell's values scatter about the glass's.", "atoms_in_the_cell": {"Al": 19, "N": 31, "Zr": 50}, "structure": {"method": "A learned potential's quench, relaxed in r²SCAN by VASP.", "cubic_cell_side_angstrom": 11.747, "positions_angstrom": {"Al": [[7.25, 11.2, 2.79], [3.8, 7.56, 7.63], [8.36, 2.53, 1.65], [5.34, 2.93, 6.23], [9.41, 9.75, 6.09], [5.6, 6.12, 10.53], [7.78, 4.0, 5.77], [3.18, 11.62, 1.59], [9.46, 9.43, 1.94], [7.26, 8.8, 7.01], [6.53, 4.66, 1.26], [1.75, 8.64, 6.49], [2.67, 0.53, 6.31], [1.61, 10.35, 11.24], [6.03, 6.63, 3.34], [4.03, 9.26, 11.52], [4.67, 0.19, 10.5], [7.43, 1.87, 4.14], [7.27, 11.17, 5.43]], "N": [[11.66, 11.31, 11.58], [10.89, 4.47, 11.66], [9.34, 6.9, 11.2], [0.42, 7.09, 2.73], [6.51, 11.11, 9.82], [11.33, 3.99, 6.6], [1.25, 2.85, 0.67], [8.85, 9.81, 0.03], [0.14, 10.79, 4.07], [2.02, 5.48, 5.67], [10.3, 6.52, 8.07], [0.79, 9.47, 9.67], [9.47, 0.6, 10.01], [0.6, 7.06, 11.62], [10.52, 4.74, 3.02], [4.26, 10.41, 4.19], [0.93, 3.21, 3.73], [7.74, 5.38, 7.33], [1.31, 5.56, 9.2], [10.13, 10.69, 7.73], [8.43, 3.22, 9.54], [0.43, 1.76, 9.48], [11.19, 6.63, 5.28], [4.88, 3.63, 1.48], [3.23, 4.8, 3.39], [10.98, 1.24, 5.64], [3.71, 5.59, 10.95], [2.79, 3.19, 10.03], [5.55, 1.96, 9.42], [9.08, 7.52, 2.39], [3.5, 7.65, 2.68]], "Zr": [[4.95, 9.26, 2.6], [1.68, 4.64, 11.28], [8.28, 7.08, 9.21], [10.41, 3.2, 4.87], [3.93, 5.79, 1.46], [6.08, 6.3, 6.29], [1.73, 8.14, 1.54], [0.54, 5.81, 7.1], [7.82, 8.6, 4.02], [11.19, 3.19, 1.69], [9.85, 11.68, 3.89], [1.97, 7.64, 9.95], [0.4, 2.21, 7.4], [11.29, 8.48, 4.2], [9.27, 0.93, 7.03], [0.41, 10.9, 1.91], [2.7, 3.56, 5.33], [8.57, 10.42, 9.31], [2.71, 10.51, 8.58], [8.58, 4.69, 11.23], [11.08, 8.67, 8.19], [10.82, 8.88, 11.18], [11.07, 6.0, 10.02], [7.41, 1.47, 10.38], [4.79, 9.63, 6.03], [1.89, 1.46, 11.01], [9.58, 4.3, 7.95], [0.05, 11.0, 6.27], [3.68, 2.07, 8.44], [2.73, 3.0, 2.2], [0.63, 5.44, 3.92], [5.99, 0.25, 7.85], [4.71, 3.34, 11.03], [9.28, 6.72, 6.14], [3.42, 6.67, 4.6], [9.66, 0.1, 0.41], [6.64, 3.89, 8.61], [3.34, 5.05, 8.75], [8.55, 5.38, 3.19], [10.76, 6.39, 1.31], [11.44, 11.5, 9.42], [4.61, 0.74, 4.22], [5.55, 9.16, 9.21], [2.23, 10.08, 4.19], [7.58, 7.37, 0.74], [6.77, 10.33, 0.11], [0.99, 1.17, 4.17], [5.66, 1.5, 1.48], [5.34, 3.97, 3.68], [10.46, 2.62, 10.26]]}}, "density": {"method": "The volume that VASP's r²SCAN gave after the learned potential's quench.", "known_error": "Against 31 measured amorphous metals it was 3% high on average, and its root-mean-square error in a change was 9%.", "g_per_cm3": 5.64}, "resistivity": {"method": "Calculated by the Kubo–Greenwood formula, in r²SCAN without spin, by our plane-wave PAW DFT code, at 500 eV on a shifted 3×3×3 mesh. The formula's delta function is broadened to a half-width of 0.1 eV at 1/e of its height. The conductivity is averaged over the axes. The structure is VASP's relaxed one, with no thermal motion, so the temperature enters only by the Fermi function. Spin–orbit coupling, localisation beyond the cell, and a real sample's impurities, voids and surfaces are left out.", "known_error": "It narrowly missed our bar on 93 measured amorphous metals with under 40% of Mn, Fe and Co. It was about 10% low on average, and the root-mean-square error of the logarithm was 26% (32% among films), against 53% for one constant. By a split made afterwards, the 71 that are based on transition metals give 21% against 28%, with 83% of clearly different pairs in the right order, where our bar is 85%. All ten that measure over 300 µΩ cm came out at 0.4 to 0.7 of that. Only one of the 93 held nitrogen, and none was a boride or phosphide of an early transition metal.", "at_300_k_microohm_cm": 304.0, "at_other_broadenings_microohm_cm": {"0.05 eV": 308.0, "0.2 eV": 294.0, "0.4 eV": 265.0}, "notes_on_the_results": {"cautions": ["The ten checked alloys that were calculated at over 200 µΩ cm came out at 0.5 to 1.4 of their measured values, and mostly too low."]}}, "density_of_states": {"method": "Our sums over the same levels, in r²SCAN without spin, by our plane-wave PAW DFT code, each broadened by exp(−x²/s²) with s = 0.15 eV, and counting both spins.", "known_error": "It wasn't checked against measurements. A measured Sommerfeld coefficient is larger than the bare one, by the electrons' coupling to vibrations and spins.", "at_the_fermi_level_per_ev_and_atom": 0.4}, "run_times": ["r²SCAN ground state and Kubo–Greenwood sums in our DFT code (100 atoms): 150 s on 16 vCPUs (AMD EPYC)."]}